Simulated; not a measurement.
{"formula": "Ce(HCO2)3", "space_group": "R3m", "property": "surface energy and band edges", "of": {"face": "(1 0 -1 1)", "terminations": ["2 H, with 2 O at 0.80 Å beneath it as cut", "O, with O at 0.19 Å and C at 0.68 Å beneath it as cut"]}, "method": {"name": "r²SCAN+U (U = 1 eV on Ce) on a slab", "program": "dft"}, "notes": ["The cut breaks 8.3 Ce–O (2.59 to 2.61 Å) bonds per nm², for the two new faces together.", "The slab's two sides differ, so its energy and stress are their means, and any pair of numbers is in the order of the terminations.", "With a U, the d or f electrons at a face may have several states, and no other was sought.", "The slab is bare and stoichiometric. A learned potential (PET-OMat) chose its cut.", "The remaining notes are on the crystal's structure and ground state.", "In our tests on UO₂, CeO₂ and CeF₃, the gap in r²SCAN+U was about 1 to 3 eV too narrow (against the measured gaps in Chen and Kaltsoyannis, J. Phys. Chem. C 126, 11426, 2022; Lukens et al., Chemical Science, 2023; and Itoh et al., Journal of Luminescence, 2009).", "r²SCAN+U can choose the wrong magnetic order, or give one to a crystal that really has none."], "caution": "Some of these results are doubtful; see the notes after them.", "structure": {"cell": {"a": 10.676, "c": 4.128}, "sites": [["Ce", "3a", 0, 0, 0], ["H", "9b", 0.1617, 0.8383, 0.461], ["C", "9b", 0.1804, 0.8196, 0.2085], ["O", "9b", 0.1345, 0.8655, 0.9859], ["O", "9b", 0.2482, 0.7518, 0.1637]], "relaxed_in": "r²SCAN+U (U = 1 eV on Ce)", "starting_structure": "a measured one from the Crystallography Open Database", "slab": {"atoms": 65, "thickness_A": 18.8, "surface_cell": {"a": 6.32, "b": 6.32, "gamma": 115.4}}}, "values": {"mean_surface_energy_J_per_m2": null, "ionisation_energy_eV": null, "electron_affinity_eV": null}, "ground_state": {"method": "r²SCAN+U", "program": "dft", "energy_above_hull_meV_per_atom": 121, "magnetic_order": "ferromagnetic", "kind_of_order_is_decided_in_this_method": false}, "notes_on_the_results": {"notes": ["As cut, the slab has an electric field inside, from a polar cut or from charge that passes between its sides, and it wasn't relaxed. Another termination of this face needn't have one. Such a field tilts a slab's levels, and makes its energy depend on its thickness. So its figures are unreliable, and none is given as a value.", "The remaining notes are on the crystal's structure and ground state.", "The magnetic order is undecided, since the lowest states are too close to rank with confidence.", "The gap depends on the order: in r²SCAN+U and on the same k-points, another state, with opposed spins and no net moment, has a gap that is 0.07 eV wider."], "on_the_method": {"known_error": "None applies, since it gives no value."}}, "run_times": {"this_property": ["The learned potential PET-OMat, first guess at the structure, which DFT may not use (13 atoms): 10 s on 4 vCPUs (AMD EPYC).", "The learned potential PET-OMat, screening and relaxations of candidate slabs, 4 runs (at most 96 atoms): from 98 s (1 face) to 6.9 min (12 faces) on 16 vCPUs, summing to 15 min.", "r²SCAN+U relaxation in a fixed cell, 3 runs (spin-polarised): from 84 s (13 atoms, 100 k-points, 9 steps) to 5.4 min (26 atoms, 12 k-points, cell with vacuum, 12 steps) on 16 vCPUs (AMD EPYC), summing to 9.8 min.", "r²SCAN+U single point, 4 runs (spin-polarised): from 86 s (26 atoms, 6 k-points, cell with vacuum) to 2.7 min (13 atoms, 108 k-points) on 4 vCPUs (Intel Xeon), summing to 8.4 min.", "r²SCAN+U single point, 4 runs (spin-polarised, cell with vacuum): from 60 s (39 atoms, 20 k-points) to 29 min (78 atoms, 12 k-points) on 16 vCPUs, summing to 55 min.", "r²SCAN+U single point with band energies (39 atoms, 20 k-points, bands at 35 k-points, spin-polarised, cell with vacuum): 1.7 min on 16 vCPUs (AMD EPYC).", "r²SCAN+U single point with band energies (13 atoms, 54 k-points, bands at 1 k-point, spin-polarised): 49 s on 4 vCPUs (Intel Xeon).", "HSE06 single point with band energies (13 atoms, 54 k-points, bands at 2 k-points, spin-polarised): 42 s on 16 vCPUs (AMD EPYC).", "HSE06 single point (26 atoms, 6 k-points, spin-polarised, cell with vacuum): 7.8 min on 16 vCPUs (AMD EPYC).", "r²SCAN+U single point, with its SCF unconverged (117 atoms, 9 k-points, spin-polarised, cell with vacuum): 94 min on 16 vCPUs (Intel Xeon).", "r²SCAN+U single point, unfinished (117 atoms, 9 k-points, spin-polarised, cell with vacuum): 5.0 h on 32 vCPUs (Intel Xeon).", "Together these used 210 vCPU-hours.", "These runs were for 4 cuts of its faces together."]}}